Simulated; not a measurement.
{"formula": "Si2CN4", "space_group": "Aea2", "property": "a dopant's or impurity's charge states, levels and formation energy", "of": {"defect": "interstitial Ni"}, "series": ["Guests between the atoms in Si2CN4 (Aea2)", "Ni between the atoms in different crystals"], "results": {"r²SCAN": {"method": {"name": "r²SCAN supercell at one k-point, searched from several starting structures in PBEsol, corrected for its size, and set against HSE06's band edges, with the energies of the states that are stable or nearly so from a larger supercell of 168 atoms", "program": "VASP 6.6.1 for the supercells and the alignment of the band edges, and our DFT code for the host's permittivities, gap in HSE06 and competing phases, with our own scripts for the search, the relaxations and the size correction", "known_error": "As it's run here, against 10 measured levels of interstitials (all in Si or Ge), this method was 0.08 eV off on average, or 7% of the gap (18% at worst), where guessing mid-gap is 27% off. Any that it didn't find in the gap (2) count as at its edge. That passed our mark. The tests of the method as it's run here weren't blind: the calculation, and our rules for which values count, were refined after results on those cases had been seen, though nothing was fitted to them. Formation energies were checked only for 8 interstitial 3d metals in Si, and were 0.43 eV (16%) from measured ones on average, and mostly too low.", "formation_energies": "They are VASP's, all raised by 0.04 eV, which is our DFT code's difference from it on single points at a charge of 0, each with its own elements. That is because VASP's PAW files here are lighter. At a charge of +2 the shifted energy still lies about 0.12 eV above our DFT code's."}, "values": {"host_band_gap_in_HSE06_eV": 5.77, "stable_charges": [2, 1, 0, -1, -2, -3], "transition_levels": [{"charges": "+2/+1", "above_valence_band_eV": 1.45, "below_conduction_band_eV": 4.32}, {"charges": "+1/0", "above_valence_band_eV": 2.82, "below_conduction_band_eV": 2.95}, {"charges": "0/-1", "above_valence_band_eV": 3.94, "below_conduction_band_eV": 1.83}, {"charges": "-1/-2", "above_valence_band_eV": 4.07, "below_conduction_band_eV": 1.7}, {"charges": "-2/-3", "above_valence_band_eV": 5.73, "below_conduction_band_eV": 0.04}], "formation_energy_with_fermi_level_at_valence_band_top_eV": {"+2": -1.9, "+1": -0.45, "0": 2.37, "-1": 6.31, "-2": 10.38, "-3": 16.11, "-4": 22.5}, "formation_energy_with_fermi_level_in_mid_gap_eV": 2.37, "growth_for_these_energies": {"favours_the_defect": "most", "chemical_potentials_from_elements_at_0_K_eV": {"Ni": 0.0}, "in_equilibrium_with": ["elemental Ni"]}, "unpaired_electrons": {"+2": 2, "+1": 1, "0": 0, "-1": 1, "-2": 0, "-3": 1}, "capture_of_a_carrier": {"charge_before": 1, "captures": "electron", "zero_phonon_line_eV": 2.95, "relaxation_energy_eV": 1.75, "mean_phonon_energy_meV": null, "huang_rhys_factor": null, "classical_barrier_to_nonradiative_capture_eV": null, "emission_peak_if_radiative_eV": 1.2, "emission_width_at_300_K_eV": null}}, "bader_charges": {"method": "Bader's partition of r²SCAN's density in our DFT code, on VASP's structures and spins, in units of e. They are usually much smaller than formal charges.", "by_the_cell's_charge": {"+2": {"guest": 1.16, "nearest_neighbours": [{"element": "N", "count": 5, "mean_charge": -1.84, "in_the_perfect_crystal": -1.93}]}, "+1": {"guest": 0.76, "nearest_neighbours": [{"element": "N", "count": 5, "mean_charge": -1.89, "in_the_perfect_crystal": -1.93}]}, "0": {"guest": 0.53, "nearest_neighbours": [{"element": "C", "count": 2, "mean_charge": 1.57, "in_the_perfect_crystal": 1.94}, {"element": "N", "count": 2, "mean_charge": -1.74, "in_the_perfect_crystal": -1.81}]}, "−1": {"guest": 0.5, "nearest_neighbours": [{"element": "C", "count": 2, "mean_charge": 1.28, "in_the_perfect_crystal": 1.94}, {"element": "N", "count": 2, "mean_charge": -1.78, "in_the_perfect_crystal": -1.81}]}, "−2": {"guest": 0.61, "nearest_neighbours": [{"element": "C", "count": 3, "mean_charge": 1.29, "in_the_perfect_crystal": 1.94}, {"element": "N", "count": 2, "mean_charge": -1.82, "in_the_perfect_crystal": -1.81}]}, "−3": {"guest": 0.61, "nearest_neighbours": [{"element": "C", "count": 1, "mean_charge": 1.13, "in_the_perfect_crystal": 1.94}, {"element": "N", "count": 3, "mean_charge": -1.78, "in_the_perfect_crystal": -1.81}]}}}, "second_code": {"method": "Our DFT code repeated the stable states in r²SCAN as single points on VASP's structures and spins, with its own PAW files and its own energies of the elements. It then searched each for a lower electronic state, with the spin free and the atoms held. The structures, the band edges, any change in a larger supercell and any hydrogen-like estimate are taken from the first calculation, so those aren't checked.", "levels_above_valence_band": {"(+2/+1)": {"VASP_eV": 1.45, "dft_eV": 1.53, "difference_as_percent_of_the_gap": 1.4}, "(+1/0)": {"VASP_eV": 2.82, "dft_eV": 2.86, "difference_as_percent_of_the_gap": 0.7}, "(0/−1)": {"VASP_eV": 3.94, "dft_eV": 3.93, "difference_as_percent_of_the_gap": -0.2}, "(−1/−2)": {"VASP_eV": 4.07, "dft_eV": 4.12, "difference_as_percent_of_the_gap": 1.0}, "(−2/−3)": {"VASP_eV": 5.73, "dft_eV": 5.72, "difference_as_percent_of_the_gap": -0.2}}, "formation_energy_from_the_elements_in_mid_gap": {"VASP_eV": 2.33, "dft_eV": 2.37, "difference_as_percent": 1.7}, "search_by_charge": {"+2": "It found no state more than 0.05 eV lower.", "+1": "It found no state more than 0.05 eV lower.", "0": "It found no state more than 0.05 eV lower.", "−1": "It found no state more than 0.05 eV lower.", "−2": "It found no state more than 0.05 eV lower.", "−3": "It found no state more than 0.05 eV lower."}}, "g0w0": {"method": "Our DFT code ran G₀W₀ from r²SCAN, without spin–orbit coupling, on the host's own cell, with a k-mesh of 3×3×3, and on the defect's closed shells, with the supercell's 84 sites and one k-point. A closed shell's quasiparticle gives the level with the atoms held, and our own code corrects that for the cell's size, taking its charge as a point. VASP's energy of the relaxation that follows is added where an electron leaves, and subtracted where one arrives. A level that takes several electrons at once is the mean of its steps. These levels weren't converged in the cell's size or checked against measurements, and a d or f level can depend strongly on the functional from which G₀W₀ starts.", "host's_gap_eV": 7.07, "levels": {"(+1/0)": {"r²SCAN's_level_as_percent_of_HSE06's_gap": 49, "G₀W₀'s_level_above_its_valence_band_eV": 3.65, "as_percent_of_its_gap": 52, "steps": [{"from_charge": 0, "to_charge": 1, "G₀W₀'s_level_with_the_atoms_held_eV": 1.92, "r²SCAN's_relaxation_energy_eV": 1.67, "change_in_a_larger_supercell_eV": 0.07}]}, "(0/−1)": {"r²SCAN's_level_as_percent_of_HSE06's_gap": 68, "G₀W₀'s_level_above_its_valence_band_eV": 4.6, "as_percent_of_its_gap": 65, "steps": [{"from_charge": 0, "to_charge": -1, "G₀W₀'s_level_with_the_atoms_held_eV": 5.97, "r²SCAN's_relaxation_energy_eV": 1.36, "change_in_a_larger_supercell_eV": -0.01}]}, "(−1/−2)": {"r²SCAN's_level_as_percent_of_HSE06's_gap": 70, "G₀W₀'s_level_above_its_valence_band_eV": 4.75, "as_percent_of_its_gap": 67, "steps": [{"from_charge": -2, "to_charge": -1, "G₀W₀'s_level_with_the_atoms_held_eV": 3.65, "r²SCAN's_relaxation_energy_eV": 1.14, "change_in_a_larger_supercell_eV": -0.04}]}, "(−2/−3)": {"r²SCAN's_level_as_percent_of_HSE06's_gap": 99, "G₀W₀'s_level_above_its_valence_band_eV": 6.54, "as_percent_of_its_gap": 93, "steps": [{"from_charge": -2, "to_charge": -3, "G₀W₀'s_level_with_the_atoms_held_eV": 7.69, "r²SCAN's_relaxation_energy_eV": 1.13, "change_in_a_larger_supercell_eV": -0.01}]}}}}, "HSE06": {"method": {"name": "HSE06 supercell at one k-point, with the atoms relaxed from where r²SCAN left them after a search in PBEsol, and also from where the other hybrid did, and corrected for its size, with r²SCAN's changes of energy in a larger supercell of 168 atoms", "program": "Our DFT code, after the semilocal runs in VASP 6.6.1, with our own scripts for the search, the relaxations and the size correction", "known_error": "As it's run here, against 9 measured levels of interstitials (all in Si or Ge), this method was 0.13 eV off on average, or 12% of the gap (28% at worst), where guessing mid-gap is 26% off. Any that it didn't find in the gap (2) count as at its edge. That missed our pass mark, since it lacked over a fifth of the levels. It gave no value for 1 more. The tests of the method as it's run here weren't blind: the calculation, and our rules for which values count, were refined after results on those cases had been seen, though nothing was fitted to them."}, "values": {"host_band_gap_eV": 5.78, "stable_charges": [2, 1, 0, -1, -2, -3], "transition_levels": [{"charges": "+2/+1", "above_valence_band_eV": 1.45, "below_conduction_band_eV": 4.34}, {"charges": "+1/0", "above_valence_band_eV": 3.31, "below_conduction_band_eV": 2.47}, {"charges": "0/-1", "above_valence_band_eV": 4.08, "below_conduction_band_eV": 1.7}, {"charges": "-1/-2", "above_valence_band_eV": 4.45, "below_conduction_band_eV": 1.34}, {"charges": "-2/-3", "above_valence_band_eV": 5.17, "below_conduction_band_eV": 0.61}], "capture_of_a_carrier": {"charge_before": 0, "captures": "hole", "zero_phonon_line_eV": 3.31, "relaxation_energy_eV": 1.76, "mean_phonon_energy_meV": null, "huang_rhys_factor": null, "classical_barrier_to_nonradiative_capture_eV": null, "emission_peak_if_radiative_eV": 1.55, "emission_width_at_300_K_eV": null}}}, "DD-RSH-CAM": {"method": {"name": "DD-RSH-CAM supercell at one k-point, with the atoms relaxed from where r²SCAN left them after a search in PBEsol, and also from where the other hybrid did, and corrected for its size, with r²SCAN's changes of energy in a larger supercell of 168 atoms", "program": "Our DFT code, after the semilocal runs in VASP 6.6.1, with our own scripts for the search, the relaxations and the size correction", "known_error": "As it's run here, against 9 measured levels of interstitials (all in Si or Ge), this method was 0.23 eV off on average, or 20% of the gap (54% at worst), and mostly too high, where guessing mid-gap is 26% off. Any that it didn't find in the gap (2) count as at its edge. That missed our pass mark, since it lacked over a fifth of the levels. It gave no value for 1 more. The tests of the method as it's run here weren't blind: the calculation, and our rules for which values count, were refined after results on those cases had been seen, though nothing was fitted to them."}, "values": {"host_band_gap_eV": 7.46, "stable_charges": null, "transition_levels": [{"charges": "+2/+1", "above_valence_band_eV": null, "below_conduction_band_eV": null}, {"charges": "+1/-1", "above_valence_band_eV": null, "below_conduction_band_eV": null}, {"charges": "-1/-3", "above_valence_band_eV": null, "below_conduction_band_eV": null}]}}}, "agreement": "The functionals r²SCAN and HSE06 agree that this defect can turn positive (a donor level) or negative (an acceptor level), and that it is stable at a charge of +2, +1, 0, −1, −2 and −3. A level counts here however deep it is, and needn't dope the crystal. The defect has no settled list of charges in DD-RSH-CAM. Of the levels that can be compared, (−2/−3) differs most: r²SCAN and HSE06 put it 99% and 89% of the way up their gaps, and differ by 10% of the gap. Levels that aren't settled in DD-RSH-CAM are left out of this comparison, and may differ more. These results aren't independent: the hybrids start from r²SCAN's structures and spins, or from each other's, and try no other charge, and r²SCAN takes HSE06's band edges. At a charge of −2 and −3 the two hybrids ended in different structures. Each tried the other's only where its notes say so, and no value of r²SCAN's comes from either. At a charge of +4 their spins differ, with a net moment of 0 μB in r²SCAN and 4 μB in DD-RSH-CAM. At a charge of −3 their spins differ, with a net moment of 1 μB in r²SCAN, 1 μB in HSE06 and 3 μB in DD-RSH-CAM.", "formation_energy_from_the_elements_in_mid_gap": {"about": "The guest comes from its element at 0 K, and any atom that it replaces returns to its own, so no compound limits their chemical potentials. The Fermi level is in the middle of HSE06's gap, and each method has its own lowest charge there. The elements have r²SCAN's structures and magnetic orders in each method, but for weak moments and moves worth under 0.05 eV, and any change that r²SCAN found in a larger supercell is added in each. Unless it's noted otherwise, the r²SCAN and rev-vdW-DF2 values are VASP's, shifted by our DFT code's difference from it on single points in r²SCAN. The HSE06 value comes from the same code and supercells as its levels, with no dispersion forces. The rev-vdW-DF2 value comes from single points in VASP on r²SCAN's structures and spins, at each charge within 0.5 eV of the lowest in r²SCAN. HSE06's and rev-vdW-DF2's formation energies haven't been checked against measurements. The charge in mid-gap is 0 in r²SCAN, +1 in HSE06, 0 in rev-vdW-DF2. HSE06's value rests on elemental Ni, and a hybrid is poorly suited to a magnetic metal.", "r²SCAN": {"program": "VASP, shifted towards our DFT code", "charge": 0, "energy_eV": 2.37}, "HSE06": {"program": "our DFT code", "charge": 1, "energy_eV": 1.67, "by_charge_with_fermi_level_at_valence_band_top_eV": {"+2": -2.67, "+1": -1.22, "0": 2.09, "−1": 6.17, "−2": 10.62, "−3": 15.79}}, "rev-vdW-DF2": {"program": "VASP, shifted towards our DFT code", "charge": 0, "energy_eV": 2.2}, "agreement": {"on_the_sign": "they agree", "spread_eV": 0.7, "spread_as_percent_of_the_mean_size": 34}}, "explaining_quantities": {"about": "These are for the first supercell, and the charges that came out stable, except those whose energy is only an estimate. Each functional relaxes from the last one's structure, and stops once it's predicted to gain under 8 meV more (16 in r²SCAN, after its first step), so distances may be a few hundredths of an Å off its own minimum, or still the last one's. One k-point can split bonds that should be equal, by as much as 6% for a soft centre in a narrow gap, and so a splitting of that size doesn't show a real distortion. A guest's move off its site may be false too. Orbitals are Kohn–Sham ones at the supercell's one k-point, which misses the band edges, and count from that functional's own valence-band top with no correction for the cell's charge, so they aren't transition levels. The nearest atoms needn't all be bonded.", "host_band_edges_on_r²SCAN's_structure_with_the_mean_potentials_aligned": {"r²SCAN": {"valence_band_top_eV": 0.0, "conduction_band_bottom_eV": 4.94}, "HSE06": {"valence_band_top_eV": -0.61, "conduction_band_bottom_eV": 5.17}}, "host_static_permittivity_in_r²SCAN_principal_values": [5.0, 5.1, 8.9], "r²SCAN": {"moments_and_shares": "within VASP's atomic spheres", "by_charge": {"+2": {"nearest_atoms_Å": {"N": [2.08, 2.09, 2.11, 2.18, 2.21]}, "largest_move_of_a_host_atom_Å": 0.56, "the_cell's_moment_μB": 2, "moment_on_the_guest_μB": 1.53, "highest_filled_orbital": {"eV": -0.12, "percent_on_the_guest": 0}, "lowest_empty_orbital": {"eV": 1.19, "percent_on_the_guest": 84}}, "+1": {"nearest_atoms_Å": {"N": [2.06, 2.12, 2.13, 2.35, 2.37]}, "largest_move_of_a_host_atom_Å": 0.51, "the_cell's_moment_μB": 1, "moment_on_the_guest_μB": 0.93, "highest_filled_orbital": {"eV": 1.97, "percent_on_the_guest": 90}, "lowest_empty_orbital": {"eV": 3.54, "percent_on_the_guest": 84}}, "0": {"nearest_atoms_Å": {"N": [1.9, 1.9], "C": [1.95, 1.99]}, "largest_move_of_a_host_atom_Å": 0.44, "the_cell's_moment_μB": 0, "highest_filled_orbital": {"eV": 1.66, "percent_on_the_guest": 88}, "lowest_empty_orbital": {"eV": 3.88, "percent_on_the_guest": 46}}, "-1": {"nearest_atoms_Å": {"C": [1.82, 1.83], "N": [1.92, 1.95]}, "largest_move_of_a_host_atom_Å": 0.41, "the_cell's_moment_μB": 1, "moment_on_the_guest_μB": 0.26, "highest_filled_orbital": {"eV": 2.58, "percent_on_the_guest": 35}, "lowest_empty_orbital": {"eV": 3.25, "percent_on_the_guest": 44}}, "-2": {"nearest_atoms_Å": {"C": [1.87, 1.89, 1.9], "N": [2.08, 2.09]}, "largest_move_of_a_host_atom_Å": 0.75, "the_cell's_moment_μB": 0, "highest_filled_orbital": {"eV": 2.11, "percent_on_the_guest": 22}, "lowest_empty_orbital": {"eV": 4.71, "percent_on_the_guest": 44}}, "-3": {"nearest_atoms_Å": {"C": [1.81], "N": [1.94, 1.97, 2.0]}, "largest_move_of_a_host_atom_Å": 1.16, "the_cell's_moment_μB": 1, "moment_on_the_guest_μB": 0.02, "highest_filled_orbital": {"eV": 3.6, "percent_on_the_guest": 11}, "lowest_empty_orbital": {"eV": 4.4, "percent_on_the_guest": 6}}}}, "HSE06": {"moments_and_shares": "Hirshfeld's and Voronoi's, in our DFT code", "by_charge": {"+2": {"nearest_atoms_Å": {"N": [2.07, 2.08, 2.09, 2.18, 2.21]}, "largest_move_of_a_host_atom_Å": 0.56, "the_cell's_moment_μB": 2, "moment_on_the_guest_μB": 1.66, "highest_filled_orbital": {"eV": -0.13, "percent_on_the_guest": 0}, "lowest_empty_orbital": {"eV": 2.88, "percent_on_the_guest": 75}}, "+1": {"nearest_atoms_Å": {"N": [2.08, 2.15, 2.17, 2.35, 2.45]}, "largest_move_of_a_host_atom_Å": 0.45, "the_cell's_moment_μB": 1, "moment_on_the_guest_μB": 0.93, "highest_filled_orbital": {"eV": 1.54, "percent_on_the_guest": 81}, "lowest_empty_orbital": {"eV": 5.59, "percent_on_the_guest": 32}}, "0": {"nearest_atoms_Å": {"C": [1.86, 2.39], "N": [1.86, 1.93]}, "largest_move_of_a_host_atom_Å": 0.47, "the_cell's_moment_μB": 0, "highest_filled_orbital": {"eV": 1.42, "percent_on_the_guest": 60}, "lowest_empty_orbital": {"eV": 5.62, "percent_on_the_guest": 28}}, "-1": {"nearest_atoms_Å": {"C": [1.82, 1.83], "N": [1.9, 1.92]}, "largest_move_of_a_host_atom_Å": 0.38, "the_cell's_moment_μB": 1, "moment_on_the_guest_μB": 0.35, "highest_filled_orbital": {"eV": 2.75, "percent_on_the_guest": 18}, "lowest_empty_orbital": {"eV": 4.42, "percent_on_the_guest": 35}}, "-2": {"nearest_atoms_Å": {"C": [1.86, 1.87, 1.9], "N": [2.05, 2.07]}, "largest_move_of_a_host_atom_Å": 0.76, "the_cell's_moment_μB": 0, "highest_filled_orbital": {"eV": 2.33, "percent_on_the_guest": 11}, "lowest_empty_orbital": {"eV": 5.74, "percent_on_the_guest": 17}}, "-3": {"nearest_atoms_Å": {"C": [1.81], "N": [1.91, 1.97, 1.97]}, "largest_move_of_a_host_atom_Å": 1.14, "the_cell's_moment_μB": 1, "moment_on_the_guest_μB": 0.03, "highest_filled_orbital": {"eV": 3.85, "percent_on_the_guest": 4}, "lowest_empty_orbital": {"eV": 5.27, "percent_on_the_guest": 3}}}}, "DD-RSH-CAM": {"moments_and_shares": "Hirshfeld's and Voronoi's, in our DFT code", "by_charge": {"+4": {"is_settled": false, "nearest_atoms_Å": {"N": [2.09, 2.1, 2.12, 2.25, 2.26]}, "largest_move_of_a_host_atom_Å": 0.53, "the_cell's_moment_μB": 4, "moment_on_the_guest_μB": 1.84, "highest_filled_orbital": {"eV": 0.14, "percent_on_the_guest": 0}, "lowest_empty_orbital": {"eV": 2.56, "percent_on_the_guest": 0}}, "+2": {"is_settled": false, "nearest_atoms_Å": {"N": [2.1, 2.1, 2.1, 2.24, 2.25]}, "largest_move_of_a_host_atom_Å": 0.54, "the_cell's_moment_μB": 2, "moment_on_the_guest_μB": 1.83, "highest_filled_orbital": {"eV": -0.14, "percent_on_the_guest": 0}, "lowest_empty_orbital": {"eV": 6.19, "percent_on_the_guest": 50}}, "+1": {"is_settled": false, "nearest_atoms_Å": {"N": [2.15, 2.22, 2.24, 2.32, 2.64], "C": [2.63, 2.66]}, "largest_move_of_a_host_atom_Å": 0.35, "the_cell's_moment_μB": 1, "moment_on_the_guest_μB": 0.97, "highest_filled_orbital": {"eV": 0.86, "percent_on_the_guest": 77}, "lowest_empty_orbital": {"eV": 7.32, "percent_on_the_guest": 6}}, "-1": {"is_settled": false, "nearest_atoms_Å": {"C": [1.83, 1.83], "N": [1.98, 2.05]}, "largest_move_of_a_host_atom_Å": 0.51, "the_cell's_moment_μB": 1, "moment_on_the_guest_μB": 1.35, "highest_filled_orbital": {"eV": 2.95, "percent_on_the_guest": 15}, "lowest_empty_orbital": {"eV": 7.19, "percent_on_the_guest": 12}}, "-3": {"is_settled": false, "nearest_atoms_Å": {"N": [1.92, 2.03], "C": [1.98, 2.44]}, "largest_move_of_a_host_atom_Å": 1.12, "the_cell's_moment_μB": 3, "moment_on_the_guest_μB": 1.96, "highest_filled_orbital": {"eV": 3.94, "percent_on_the_guest": 4}, "lowest_empty_orbital": {"eV": 6.86, "percent_on_the_guest": 5}}}}}, "structure": {"host": {"relaxed_in": "r²SCAN", "relaxed_by": "our DFT code", "cell": {"a": 5.467, "b": 13.926, "c": 4.85}, "sites": [["Si", "8b", 0.097, 0.2023, 0], ["C", "4a", 0, 0, 0.0491], ["N", "8b", 0.0282, 0.0856, 0.0553], ["N", "8b", 0.1257, 0.228, 0.6543]], "starting_structure": "a calculated one from the Materials Project"}, "defect_in_r²SCAN": {"supercell_vectors_Å": [[10.935, 0.0, 0.0], [5.467, -6.963, -7.274], [5.467, 6.963, -7.274]], "the_16_nearest_atoms_from_the_guest_by_charge_Å": {"+2": [["N", -0.14, -0.03, -2.08], ["N", -0.12, -0.09, 2.08], ["N", -0.75, 1.91, 0.49], ["N", -2.17, -0.22, 0.0], ["N", 2.21, 0.0, -0.01], ["C", -0.04, -1.22, -2.41], ["C", -0.06, -1.28, 2.4], ["C", 2.44, -1.22, -0.02], ["Si", -2.32, 1.5, -0.25], ["Si", -0.63, 1.58, 2.22], ["C", -2.71, -1.34, 0.0], ["Si", 0.43, 3.02, -0.24], ["Si", -0.64, 1.58, -2.62], ["N", 0.56, 2.61, -1.9], ["N", 1.92, 2.63, 0.54], ["Si", 3.05, 1.56, -0.22]], "+1": [["N", -0.25, 0.04, -2.04], ["N", -0.25, -0.01, 2.11], ["N", 2.13, 0.05, 0.04], ["N", -2.34, -0.13, 0.06], ["N", -0.94, 2.1, 0.58], ["C", 2.3, -1.17, 0.03], ["C", -0.15, -1.17, -2.31], ["C", -0.18, -1.2, 2.39], ["Si", -0.76, 1.65, 2.24], ["Si", -2.42, 1.58, -0.18], ["Si", 0.29, 3.08, -0.17], ["C", -2.85, -1.25, 0.06], ["Si", -0.75, 1.62, -2.56], ["N", 0.43, 2.67, -1.85], ["N", 1.8, 2.69, 0.59], ["Si", 2.92, 1.61, -0.17]], "0": [["N", 1.47, -0.04, 1.2], ["N", -1.52, 0.12, -1.13], ["C", 1.17, 1.19, 1.03], ["C", -1.11, 1.3, -1.02], ["N", -0.49, -2.36, -0.58], ["Si", -1.8, -1.54, -1.39], ["Si", 2.03, -1.64, 1.06], ["N", -1.2, 2.51, -1.2], ["N", 1.37, 2.38, 1.3], ["N", 2.24, -2.02, -0.61], ["Si", -0.71, -2.9, 1.06], ["N", -1.91, -1.93, 1.82], ["N", 0.83, -2.63, 1.81], ["Si", 0.98, -2.9, -1.37], ["N", -3.27, -1.95, -0.61], ["N", 1.67, 0.06, -3.51]], "-1": [["C", 1.19, 0.96, 1.0], ["C", -1.09, 0.96, -1.12], ["N", -1.5, -0.29, -1.16], ["N", 1.52, -0.29, 1.2], ["Si", 1.93, -1.89, 0.92], ["N", 1.54, 2.12, 1.38], ["N", -1.42, 2.1, -1.55], ["Si", -1.84, -1.89, -1.5], ["N", -0.64, -2.93, -0.77], ["N", 2.11, -2.33, -0.76], ["N", 0.74, -2.92, 1.66], ["N", -2.0, -2.31, 1.67], ["Si", -0.78, -3.28, 0.91], ["Si", 0.88, -3.28, -1.51], ["Si", 0.93, 3.64, 0.94], ["N", -1.47, -0.32, 3.6]], "-2": [["C", 0.35, 0.63, -1.73], ["C", 0.34, 0.64, 1.74], ["C", -1.8, 0.62, 0.01], ["N", 0.55, -0.64, 1.9], ["N", 0.64, -0.65, -1.88], ["N", -2.41, -0.52, 0.03], ["N", -2.26, 1.82, 0.04], ["N", 0.34, 1.65, -2.49], ["N", 0.37, 1.68, 2.49], ["N", 1.29, -2.86, 0.54], ["N", 3.11, -0.71, 0.12], ["Si", 1.04, -2.21, 2.13], ["C", 3.32, 0.48, 0.05], ["Si", -2.69, -2.12, -0.2], ["Si", 1.05, -2.15, -2.53], ["N", -1.51, -3.18, 0.55]], "-3": [["C", -1.37, 0.47, 1.09], ["N", -1.24, -0.84, 1.23], ["N", 1.1, 1.15, -1.16], ["N", 1.22, -1.09, -1.14], ["C", 1.74, 0.05, -1.73], ["Si", 0.51, -2.57, -1.26], ["N", -2.18, 1.34, 1.59], ["Si", -1.23, -2.53, 1.19], ["N", -1.06, -2.99, -0.49], ["Si", 1.42, 2.8, -1.26], ["N", 0.24, -3.05, 1.99], ["N", 0.2, 3.78, -0.43], ["C", -1.86, 0.15, -3.38], ["C", 3.6, 0.12, 1.47], ["C", 2.86, 0.1, -2.72], ["N", -1.72, -1.05, -3.39]]}}}, "notes": {"on all the methods": ["Charges from +4 to −4 were calculated, in a supercell of 84 atoms whose images lie 10.9 Å apart. There, at one mean-value k-point, away from Γ, VASP relaxed 159 defect structures with PBEsol, and then, with r²SCAN, the best at each charge that the defect held. A relaxation stops, often at its first step in the second functional, once it is predicted to gain under 4 meV more in the first or 8 meV in the second (16 after its first step), and that gain is counted. One that runs out of steps may have up to 50 meV left. The size correction (after Kumagai and Oba) uses a static permittivity of 5.0 to 8.9 by axis. Of the structures in PBEsol, 72 began from random places, at charges of +2, +1, 0, −1, −2 and −3, and two of these came to no usable end. Where PBEsol left other forms near the best there, the lowest few were relaxed in r²SCAN too. Last, 17 in PBEsol began from the best structure of a nearby charge. That stage, with its finds carried to nearby charges, lowered the first supercell's own state by 0.28 eV at −3. Since the first supercell's size can decide between close structures, five more of them, at charges of +1, 0 and −3, were relaxed in r²SCAN in a larger one too. No clearly lower state came of that.", "Only its likeliest places and some random ones were calculated, so a lower one may have been missed.", "A guest that takes a host atom's site, and leaves that atom between the others, can count as this defect too, but the search often misses such forms. The values aren't compared with those of the two as separate defects, which may cost less.", "Only the nearest neighbours are listed, so longer bonds may be left out.", "Every value leaves out spin–orbit coupling, which in r²SCAN hardly changes the host's gap.", "The host was relaxed with its symmetry kept. On a coarser k-mesh that both codes took, VASP's gap with the supercell's PAW files differs from our DFT code's in HSE06 by +0.001 eV (+0.0%), and in DD-RSH-CAM by +0.026 eV (+0.4%).", "DD-RSH-CAM's share of exact exchange comes from the electronic permittivity in r²SCAN, and wasn't made self-consistent. Fitted to the screening in the random-phase approximation on r²SCAN's bands, its inverse range is 1.31 Å⁻¹.", "The search can still miss a lower structure. In 91 settled defects of a random sample, twelve further random starting structures at each charge that they held lowered the least energy at some Fermi level by over 0.1 eV in 11, in r²SCAN's first supercell. The median of those falls was 0.4 eV (17% of the gap), and the largest 1.9 eV. Counting unstable charges too, 27 of 424 states fell by over 0.1 eV. This record's values include no such further random structures.", "At a charge of −3, the stage with random starts replaced the search's earlier state, for a gain of under 0.5 eV. That earlier state may not have gone on to any larger supercell or hybrid, where it could be the lower. ", "To scale any error here, 0.1 eV is 1.7% of this crystal's gap in HSE06. The tests and other runs of ours that the methods' notes cite mostly used earlier builds of the programs."], "on r²SCAN": ["Aligned by the mean electrostatic potential, HSE06's valence-band top lies 0.61 eV below r²SCAN's, and its conduction-band bottom 0.23 eV above r²SCAN's, whose gap is 4.94 eV with the supercell's settings. Unless it is said below, a deep level stays put while those edges move, so its depth changes by that edge's shift.", "With r²SCAN, VASP also relaxed the states that are stable or nearly so in a larger supercell, of 168 atoms whose images lie 13.9 Å apart, and corrected them likewise. That changed their energies by −0.06 eV at +2, −0.05 eV at +1, +0.02 eV at 0, +0.01 eV at −1, −0.03 eV at −2 and −0.05 eV at −3. The results include those changes, while the structures and the relaxation that follows a capture are the first cell's. Any other charge takes the change of the nearest one that was repeated. Counting from the valence-band top, the first cell alone gave (+2/+1) at 1.44 eV; (+1/0) at 2.76 eV; (0/−1) at 3.95 eV; (−1/−2) at 4.11 eV; (−2/−3) at 5.74 eV.", "At a charge of +2, with two unpaired electrons and 82% of the atoms' spin on one Ni, it has 5 N at 2.08 to 2.21 Å. At a charge of +1, with one unpaired electron and 92% of the atoms' spin on one Ni, it has 5 N at 2.06 to 2.37 Å. At a charge of 0, it has 2 N at 1.90 Å and 2 C at 1.95 to 1.99 Å. At a charge of −1, with one unpaired electron and 36% of the atoms' spin on one Ni, it has 2 C at 1.83 Å and 2 N at 1.92 to 1.95 Å. At a charge of −2, it has 3 C at 1.87 to 1.90 Å and 2 N at 2.09 Å, and 2 C atoms have moved 0.7 to 0.8 Å towards it.", "At a charge of −4 it or the atoms near it can rearrange, but the best such structure that was found misses being stable by 0.62 eV where it comes nearest: it has 2 C at 1.76 Å and 2 N at 1.99 Å, and 2 C atoms have moved 0.9 to 1.1 Å off their sites.", "At a charge of +1 the defect can capture an electron from the conduction-band bottom, which frees 2.95 eV. The atoms then rearrange, by 12.9 amu^½ Å in mass-weighted distance, and give 1.75 eV to phonons, so the emission peaks at 1.20 eV. Of that relaxation, 0.26 eV is the correction for the cell's size, mostly for the ions' polarisation beyond it. The motion and its forces are only those within the cell. An atom moves by 1.5 Å or more, even to the nearest copy of the final structure. Any error in HSE06's gap passes into these energies. So this capture's relaxation probably includes a step from one well to another, which one pair of parabolas doesn't describe, and no phonon energy, Huang–Rhys factor, barrier or width is given. This isn't the light of a transition within Ni's own d or f shells, which wasn't calculated. The electron is taken from its band's edge, though by this method it first traps itself in this crystal, by 1.38 eV, which would lower the zero-phonon line by as much. In our tests of an earlier version of this method in GaN, emission peaks were 0.15 to 0.9 eV too low, or 4 to 26% of its gap.", "Where Ni has a partly filled d or f shell, its levels are less sure, since r²SCAN misplaces such a shell. That near the conduction-band bottom, and at so high a charge, (−2/−3) may not lie in the gap at all, given the error of the correction for the cell's size.", "With the Fermi level at the valence-band top, the formation energy is 1.21 eV at a charge of +4. By these runs that charge is never stable, and in a larger cell the defect may not keep it.", "With the Fermi level less than 0.95 eV above the valence-band top, or less than 0.58 eV below the conduction-band bottom, its energy is below zero, so it would form until it had pushed the Fermi level back.", "The size correction reaches 4.1 eV in the first supercell, so the energy at a charge of +2, −3 and −4 is less sure. The level (−2/−3) lies inside r²SCAN's own conduction band, and would leave the gap if it moved with that edge to HSE06's. By this method, the last electron at a charge of −3 is bound hardly more deeply, if at all, than one that traps itself in the perfect crystal, which gains 1.38 eV with its self-interaction avoided. So it may belong or pass to the host, and that charge may not be stable. The charge −1 is stable by only 0.06 eV, which is within this method's error, so it may not be stable at all. Its structure at a charge of −3 isn't described here, and may differ by bonds that are broken or made. HSE06 often makes so wide a gap too narrow, by a few tenths of an eV or, in the widest, by over 2 eV, so levels may lie further from one edge or both than is given, and one just inside the true gap may be missed. The edges' error also passes into the formation energies of charged states, and of those with a shallow or localised carrier.", "The chemical potentials rest on energies at 0 K in r²SCAN, by our DFT code, of the elements, the host and any competing phases, each relaxed within its symmetry and searched for lower magnetic states in small cells. Those phases were picked from lists of known and predicted crystals by earlier calculations and learned potentials' estimates, so one may have been missed. Unmeasured cells that seem to be only the host with a little of the guest weren't counted."], "on HSE06": ["Our DFT code then relaxed the perfect cell and 13 of the defect's structures in HSE06, on the same lattice. The perfect cell's atoms moved by up to 0.01 Å, which gained 0.07 eV, and the defect's structures were given the same moves beforehand. The valence-band top and the gap of 5.78 eV are HSE06's by our DFT code for the crystal's own cell, whose atoms were relaxed likewise, but on a k-mesh and with its symmetry kept. That widened the gap by 0.01 eV.", "At each structure's end our DFT code searched for a lower electronic state, with the net spin free. The atoms were held in that search, so it can miss a state that is lower only once they have moved. For the states that count it found none more than 0.03 eV lower.", "At a charge of +1 the defect was also relaxed from the structure and spin that it has in DD-RSH-CAM, which gave no clearly lower state that it holds tightly. At a charge of 0 the defect was also relaxed from the structure and spin that it has in DD-RSH-CAM, which gave the state that counts, whose gain on relaxing is from there. At a charge of −1 the defect was also relaxed from the structure and spin that it has in DD-RSH-CAM, which gave no clearly lower state that it holds tightly. At a charge of −3 the defect was also relaxed from the structure and spin that it has in DD-RSH-CAM, which gave no clearly lower state that it holds tightly.", "With r²SCAN, VASP also relaxed the states that are stable or nearly so in a larger supercell, of 168 atoms whose images lie 13.9 Å apart, and corrected them likewise. That changed their energies by −0.06 eV at +2, −0.05 eV at +1, +0.02 eV at 0, +0.01 eV at −1, −0.03 eV at −2 and −0.05 eV at −3. HSE06 wasn't run in that cell, and its energies at those charges are given the same changes. Any other charge takes the change of the nearest one that was repeated.", "As the Fermi level rises through the gap, the defect's charge goes from +2 to +1, then 0, then −1, then −2, then −3. (+2/+1) lies 1.45 eV above the valence-band top and 4.34 eV below the conduction-band bottom. (+1/0) lies 3.31 eV above the valence-band top and 2.47 eV below the conduction-band bottom. (0/−1) lies 4.08 eV above the valence-band top and 1.70 eV below the conduction-band bottom. (−1/−2) lies 4.45 eV above the valence-band top and 1.34 eV below the conduction-band bottom. (−2/−3) lies 5.17 eV above the valence-band top and 0.61 eV below the conduction-band bottom.", "Counting from the valence-band top, the study from r²SCAN's energies, in HSE06's gap of 5.77 eV on r²SCAN's structure, has (+2/+1) at 1.45 eV; (+1/0) at 2.82 eV; (0/−1) at 3.94 eV; (−1/−2) at 4.07 eV; (−2/−3) at 5.73 eV.", "At a charge of +2, with two unpaired electrons and 83% of the atoms' spin on one Ni, it has 5 N at 2.07 to 2.21 Å. At a charge of +1, with one unpaired electron and 93% of the atoms' spin on one Ni, it has 5 N at 2.08 to 2.45 Å. At a charge of 0, it has 2 C at 1.86 to 2.39 Å, 2 N at 1.86 to 1.93 Å and 1 Si at 2.61 Å. At a charge of −1, with one unpaired electron and 35% of the atoms' spin on one Ni, it has 2 C at 1.83 Å and 2 N at 1.91 Å. At a charge of −2, it has 3 C at 1.86 to 1.90 Å and 2 N at 2.06 Å, and 2 C atoms have moved 0.7 to 0.8 Å towards it.", "At a charge of −4 it can rearrange, but the best such structure that was found misses being stable by 0.79 eV where it comes nearest: it has 2 C at 1.75 Å and 2 N at 1.98 Å, and 2 C atoms have moved 0.9 to 1.1 Å off their sites.", "In HSE06 some of the charge is in a band at a charge of +4, so that state is left out.", "The defect's own relaxation in HSE06 gained 0.02 eV at +2, 0.06 eV at +1, 0.18 eV at 0, 0.02 eV at −1, 0.03 eV at −2, 0.02 eV at −3 and 0.02 eV at −4.", "At a charge of 0 the defect can capture a hole from the valence-band top, which frees 3.31 eV. The atoms then move, by 12.5 amu^½ Å in mass-weighted distance, and give 1.76 eV to phonons, so the emission peaks at 1.55 eV. Of that relaxation, 0.28 eV is the correction for the cell's size, mostly for the ions' polarisation beyond it. The motion and its forces are only those within the cell. Any error in HSE06's gap passes into these energies. So this capture's relaxation may include a step from one well to another, which one pair of parabolas doesn't describe, and no phonon energy, Huang–Rhys factor, barrier or width is given. This isn't the light of a transition within Ni's own d or f shells, which wasn't calculated. This hybrid's light, as it's calculated here, wasn't checked against measurement.", "Where Ni has a partly filled d or f shell, its levels are less sure, since its starting structures and spins come from semilocal functionals, and a hybrid too can misplace such a shell.", "In the study in r²SCAN, the last electron at a charge of −3 is bound hardly more deeply, if at all, than one that traps itself in the perfect crystal, which gains 1.38 eV with its self-interaction avoided. So it may belong or pass to the host, and that charge may not be stable. HSE06 often makes so wide a gap too narrow, by a few tenths of an eV or, in the widest, by over 2 eV, so levels may lie further from one edge or both than is given, and one just inside the true gap may be missed."], "on DD-RSH-CAM": ["Our DFT code then relaxed the perfect cell and 14 of the defect's structures in DD-RSH-CAM, on the same lattice. The perfect cell's atoms moved by up to 0.05 Å, which gained 0.35 eV, and the defect's structures were given the same moves beforehand. The valence-band top and the gap of 7.46 eV are DD-RSH-CAM's by our DFT code for the crystal's own cell, whose atoms were relaxed likewise, but on a k-mesh and with its symmetry kept. That widened the gap by 0.04 eV. DD-RSH-CAM's share of exact exchange falls from 100% at short range to 30% at long range, which is the inverse of the crystal's electronic permittivity, and is half way between at 0.4 Å.", "A charge of +4 isn't counted, since its last carriers may belong to the host, and stay near the defect only in so small a cell. But it may be a real state of the defect.", "At a charge of −2 only a state without a net spin counts, between two states that have spin. So a lower state there may have been missed, and the level that skips it isn't settled.", "At each structure's end our DFT code searched for a lower electronic state, with the net spin free. The atoms were held in that search, so it can miss a state that is lower only once they have moved. At a charge of 0 the state that counts is that search's, with opposed moments and no net spin, and lies 0.43 eV below the state with no net spin from which the search began, which is part of its gain on relaxing. At a charge of −1 the state that counts is that search's, with one unpaired electron, and lies 0.49 eV below the state with one unpaired electron from which the search began, which is part of its gain on relaxing. At a charge of −2 it found a state 0.03 eV lower, with a net moment of 0.0 μB, which isn't counted, since its own run didn't stay in it. At a charge of −3 the state that counts is that search's, with three unpaired electrons, and lies 0.55 eV below the state with one unpaired electron from which the search began, which is part of its gain on relaxing.", "At a charge of +1 the defect was also relaxed from the structure and spin that it has in HSE06, which gave no clearly lower state that it holds tightly. At a charge of 0 the defect was also relaxed from the structure and spin that it has in HSE06, which gave no clearly lower state that it holds tightly. At a charge of −1 the defect was also relaxed from the structure and spin that it has in HSE06, which gave no clearly lower state that it holds tightly. At a charge of −2 the defect was also relaxed from the structure and spin that it has in HSE06, which gave no clearly lower state that it holds tightly. At a charge of −3 the defect was also relaxed from the structure and spin that it has in HSE06, which gave no clearly lower state that it holds tightly.", "With r²SCAN, VASP also relaxed the states that are stable or nearly so in a larger supercell, of 168 atoms whose images lie 13.9 Å apart, and corrected them likewise. That changed their energies by −0.06 eV at +2, −0.05 eV at +1, +0.02 eV at 0, +0.01 eV at −1, −0.03 eV at −2 and −0.05 eV at −3. DD-RSH-CAM wasn't run in that cell, and its energies at those charges are given the same changes. Any other charge takes the change of the nearest one that was repeated.", "As the Fermi level rises through the gap, the defect's charge seems to go from +4 to +2, then +1, then −1, then −3. (+4/+2) isn't settled: at a charge of +3, a further electron may well be held like the one before it, but this method can't show by how much. Whatever that state's energy, the charges +4 and +2 cross 0.13 eV above the valence-band top and 7.33 eV below the conduction-band bottom. The charge of +2 may not be stable at all, since the state at a charge of +3 may lie lower. (+2/+1) isn't settled, and came out 3.39 eV above the valence-band top and 4.06 eV below the conduction-band bottom. (+1/−1) isn't settled, and came out 5.16 eV above the valence-band top and 2.29 eV below the conduction-band bottom. It takes more than one electron at once, but there the charge 0 lies 0.02 eV higher, so near that a negative U isn't shown. (−1/−3) isn't settled, and came out 5.61 eV above the valence-band top and 1.85 eV below the conduction-band bottom. It takes more than one electron at once (negative U), and there the charge −2 lies 0.55 eV higher.", "Counting from the valence-band top, the study from r²SCAN's energies, in HSE06's gap of 5.8 eV, has (+2/+1) at 1.45 eV; (+1/0) at 2.82 eV; (0/−1) at 3.94 eV; (−1/−2) at 4.07 eV; (−2/−3) at 5.73 eV. That puts (+2/+1) 4.32 eV, (+1/0) 2.95 eV, (0/−1) 1.83 eV, (−1/−2) 1.70 eV and (−2/−3) 0.04 eV below HSE06's conduction-band bottom.", "At a charge of +2, with two unpaired electrons and 92% of the atoms' spin on one Ni, it has 5 N at 2.10 to 2.25 Å. At a charge of +1, with one unpaired electron and 96% of the atoms' spin on one Ni, it has 4 N at 2.15 to 2.32 Å. At a charge of +4, with four unpaired electrons and 43% of the atoms' spin on one Ni, it has 5 N at 2.09 to 2.26 Å. At a charge of −1, with one unpaired electron and 79% of the atoms' spin on one Ni, it has 2 C at 1.83 Å and 2 N at 1.98 to 2.05 Å. At a charge of −3, with three unpaired electrons and 64% of the atoms' spin on one Ni, it has 2 N at 1.92 to 2.03 Å and 1 C at 1.98 Å, and 2 C atoms have moved 1.0 to 1.1 Å off their sites.", "At a charge of 0 it can rearrange, but the best such structure that was found misses being stable by 0.02 eV where it comes nearest: it has 2 C at 1.98 to 2.44 Å, 3 N at 1.98 to 2.38 Å and 1 Si at 2.61 Å.", "The defect's own relaxation in DD-RSH-CAM gained 0.81 eV at +4, 0.13 eV at +2, 0.29 eV at +1, 1.10 eV at 0, 0.64 eV at −1, 0.80 eV at −2, 0.79 eV at −3 and 0.15 eV at −4.", "The following capture's numbers are only for information, and aren't settled, since its level isn't. At a charge of +2 the defect can capture an electron from the conduction-band bottom, which frees 4.06 eV. The atoms then move, by 2.2 amu^½ Å in mass-weighted distance, and give 0.86 eV to phonons, so the emission peaks at 3.20 eV. Of that relaxation, 0.28 eV is the correction for the cell's size, mostly for the ions' polarisation beyond it. The motion and its forces are only those within the cell. By the forces that set off that motion, the phonons' mean energy is 105 meV, and so the Huang–Rhys factor is 8.2. That makes the band 0.71 eV wide at half its height in the cold, and 0.72 eV at 300 K. The two states' parabolas cross 3.0 eV up, which is the classical barrier to capture without light. Any error in DD-RSH-CAM's gap passes into these energies.", "Where Ni has a partly filled d or f shell, its levels are less sure, since its starting structures and spins come from semilocal functionals, and a hybrid too can misplace such a shell.", "The search can miss holes that are trapped on separate anions, and the hybrid was given a further start for them only where its notes say so, on one choice of atoms. So a state with several holes may lie lower than any here, by some tenths of an eV or more, which would move or add levels on the valence band's side.", "No charge more positive than +4 was calculated, though it may reach one, so a level may be missing, and the formation energy too high."]}, "run_times": ["HSE06 single point, with a search for lower states, in our DFT code, 2 runs (84 to 85 atoms): 311 to 339 s each on 8 vCPUs (AMD EPYC, Intel Xeon).", "HSE06 relaxation, with a search for lower states, in our DFT code, 15 runs (84 to 85 atoms): 325 to 3,493 s each on 8 vCPUs (AMD EPYC, Intel Xeon).", "HSE06 band edges of the host in our DFT code (14 atoms): 15 s on 16 vCPUs (AMD EPYC).", "HSE06 relaxation of the host's own cell in our DFT code (14 atoms): 46 s on 8 vCPUs (Intel Xeon).", "HSE06 band edges of the host in our DFT code (14 atoms): 40 s on 8 vCPUs (AMD EPYC).", "DD-RSH-CAM single point, with a search for lower states, in our DFT code, 2 runs (84 to 85 atoms): 723 to 1,640 s each on 8 vCPUs (AMD EPYC, Intel Xeon).", "DD-RSH-CAM relaxation, with a search for lower states, in our DFT code, 16 runs (84 to 85 atoms): 672 to 23,868 s each on 8 vCPUs (AMD EPYC, Intel Xeon).", "DD-RSH-CAM band edges of the host in our DFT code (14 atoms): 22 s on 16 vCPUs (AMD EPYC).", "DD-RSH-CAM relaxation of the host's own cell in our DFT code (14 atoms): 86 s on 8 vCPUs (AMD EPYC).", "DD-RSH-CAM band edges of the host in our DFT code (14 atoms): 120 s on 8 vCPUs (Intel Xeon).", "HSE06 single point of a reference in our DFT code (1 atoms): 205 s on 8 vCPUs (Intel Xeon).", "r²SCAN single point, with a search for lower states, in our DFT code, 7 runs (84 to 85 atoms): 43 to 59 s each on 8 vCPUs (AMD EPYC).", "r²SCAN single point of a reference in our DFT code (1 atoms): 12 s on 8 vCPUs (Intel Xeon).", "G₀W₀ of the host in our DFT code (14 atoms): 20 s on 16 vCPUs (Intel Xeon).", "G₀W₀ of a doped supercell in our DFT code, 2 runs (85 atoms): 99 to 102 s each on 16 vCPUs (Intel Xeon)."]}